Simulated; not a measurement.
{"formula": "Zr5Co2Pd", "space_group": "I4/mcm", "property": "orbital make-up of the electronic states", "method": {"name": "r²SCAN, with Löwdin's projections of the states", "program": "our DFT code", "known_error": "In our tests on 61 crystals, our DFT code and VASP agreed within 0.05 eV on a centre and 1 point on a share nine times in ten, but another choice of orbitals often changes a share by 10 to 60% of itself, and typically moves a centre by 0.1 eV, or by 0.3 for an early metal's d and 0.7 for a metal's p."}, "notes": ["Our DFT code projects the states on free atoms' orbitals, made orthogonal by Löwdin's method, and our own script averages over energy, so counts and shares are approximate.", "A shell's centre is the mean energy of the middle 80% of its filled states, over all its element's atoms, and its marks are the means around their 10% and 90% points. Its count includes its share of the bonds, so a formally empty shell has one too.", "Energies are from the Fermi level, and states are counted down to −12 eV, or −17 for Zr 4d. A shell may have gaps between its marks, so its centre is a mean and needn't be a level. Weight in a distant band can pull a mark far out, and the centre too.", "Densities of states are of both spins, and are converged to about 5%, except beside narrow peaks and in dips. Those at the Fermi level are averaged over about 0.1 eV, so beside a steep edge they take in its tail.", "The rest of the states lies in shells that aren't named, such as most elements' outer s, or in no orbital, as between the atoms. Most metals' empty p shells aren't projected on, so their neighbours' counts and shares take in part of that weight.", "The remaining notes are on the crystal's structure and ground state.", "r²SCAN puts the magnetic metals Cr, Fe and Co too low in energy beside many of their compounds, so one that has been made can seem unstable, most of all where that element is among its competing phases."], "caution": "The crystal's structure or ground state is in some doubt; see the notes after the results.", "structure": {"cell": {"a": 7.267, "c": 11.246}, "sites": [["Zr", "4c", 0, 0, 0], ["Zr", "16l", 0.1562, 0.6562, 0.1411], ["Co", "8h", 0.3718, 0.8718, 0], ["Pd", "4a", 0, 0, 0.25]], "relaxed_in": "r²SCAN", "starting_structure": "a calculated one from the Alexandria database"}, "values": {"filled_shells": {"Zr 4d": {"electrons_per_atom": 3.1, "centre_eV": -2.0, "lower_mark_eV": -4.0, "upper_mark_eV": -0.3}, "Co 3d": {"electrons_per_atom": 7.9, "centre_eV": -2.05, "lower_mark_eV": -3.0, "upper_mark_eV": -1.0}, "Pd 4d": {"electrons_per_atom": 9.2, "centre_eV": -3.79, "lower_mark_eV": -4.3, "upper_mark_eV": -2.4}}, "states_at_the_fermi_level_per_eV_per_atom": 0.77, "mean_states_per_eV_per_atom_in_ranges_from_the_fermi_level": {"−1.5 to 0 eV": 0.95, "−0.3 to 0 eV": 0.82, "0 to 0.3 eV": 0.75, "0 to 1.5 eV": 1.19}, "shares_at_the_fermi_level_percent": {"Zr 4d": 65, "Co 3d": 19, "Pd 4d": 3, "the rest": 14}, "states_at_the_fermi_level_per_eV_per_atom_of_its_element": {"Zr 4d": 0.79, "Co 3d": 0.57, "Pd 4d": 0.16}}, "ground_state": {"method": "r²SCAN", "program": "our DFT code", "energy_above_hull_meV_per_atom": 65, "magnetic_order": "antiferromagnetic", "kind_of_order_is_decided_in_this_method": false}, "notes_on_the_results": {"notes": ["Within 1.5 eV of the Fermi level the density of states, per eV and atom and averaged over about 0.1 eV, is highest (1.66) at +0.60 eV. Within 1.5 eV of the Fermi level it is lowest (0.75) at +0.10 eV.", "The remaining notes are on the crystal's structure and ground state.", "The magnetic order is undecided, since the lowest states are too close to rank with confidence. DFT often gives a metal weak moments that the real one lacks, so this one's may not be real."]}, "run_times": {"this_property": ["Our DFT code, r²SCAN single point with density of states (32 atoms, 100 k-points, 486-point k-mesh for the density of states, spin-polarised): 9.2 min on 16 vCPUs (Intel Xeon)."]}}